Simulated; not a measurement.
{"material": "amorphous Si₈₈Al₁₂ oxide", "family": "silicate glasses and oxynitrides", "design": {"base": "Si", "second": "Al", "second_percent": 12, "third": null, "third_percent": 0, "fourth": null, "fourth_percent": 0, "nitrogen": 0}, "nominal_atomic_percent": {"Al": 4.08, "O": 65.99, "Si": 29.93}, "method": "One cell of this glass, which learned potentials quenched from the melt and DFT then relaxed. One cell's values scatter about the glass's. Springs kept the hot anions from pairing. So fast a quench leaves more disorder than a real glass has, and the composition may really crystallise or unmix. VASP then calculated the cells in r²SCAN+rVV10 at one k-point, without spin. A cell counts as relaxed if no force is over 0.15 eV/Å. A learned potential proposes how the ions follow a strain or a field, and directions in which it slides are pinned. That can leave one cell's modulus a fifth too high. The moduli are Voigt's averages, an upper bound. Neighbours are counted within 1.32 times the cation's usual distance to its three nearest anions, and their means are over the cations. The mean bond length averages each kind of bond's median. The formation energy is from the elements' crystals and molecules, whose runs had their own cutoff and k-meshes, with no correction. The electrons' responses are plain r²SCAN's. The spectrum is of independent electrons on a finer mesh, with the empty bands raised by HSE06's shift. Tauc's line is fitted where α is 30,000 to 200,000 per cm, and no gap is given where it ends well below the cells' lowest transitions. The index is at 633 nm, from ε∞ in a finite field, with that spectrum's dispersion.", "check_against_measurements": {"summary": "Against measurements on dense films and bulk glasses of oxides and oxynitrides, this method's mean error, and its root-mean-square error in a change, were: density 1% low and 5% (45 cases); Young's modulus 18% low and 21% (29 cases); index 1% high and 3% (34 cases); dielectric constant κ 3% low and 37% (76 cases); Tauc gap 13% low and 23% (31 cases, and 1 with no value). Over amorphous materials of all sorts, they were 1% high and 2% for 50 bond lengths, and 1% high and 13% for 53 coordination numbers. No formation energy or thermal conductivity was compared.", "properties": {"density": {"bar": "met", "least_change_taken_as_resolved": "12%"}, "Young's modulus": {"bar": "missed, with an error in a change of 21% (23% among films), against a bar of 11% and 64% for predicting no change", "least_change_taken_as_resolved": "26%"}, "refractive index": {"bar": "missed, with an error in a change of 4.1% among films, against a bar of 3.5% and 19% for predicting no change", "least_change_taken_as_resolved": "7%"}, "dielectric constant κ": {"bar": "missed, with an error in a change of 37% (45% among films), against a bar of 15% and 90% for predicting no change", "least_change_taken_as_resolved": "57%"}, "Tauc gap": {"bar": "missed, with an error in a change of 23%, against a bar of 9% and 39% for predicting no change", "least_change_taken_as_resolved": "26%"}, "mean bond length": {"bar": "missed, with an error in a change of 2.7% among films, against a bar of 2% and 22% for predicting no change", "least_change_taken_as_resolved": "4%"}, "mean coordination number": {"bar": "missed, with an error in a change of 13% (15% among films), against a bar of 10% and 69% for predicting no change", "least_change_taken_as_resolved": "17%"}}}, "atoms_in_the_cell": {"Al": 4, "O": 66, "Si": 30}, "density_g_per_cm3": 2.155, "youngs_modulus_gpa": 65.072, "mean_coordination": 4.0, "mean_bond_length_angstrom": 1.632, "formation_energy_ev_per_atom": -2.986, "bulk_modulus_gpa": 33.831, "shear_modulus_gpa": 27.587, "failures": [], "structure_from_the_learned_potential": {"cubic_cell_side_angstrom": 11.587, "positions_angstrom": {"Al": [[8.152, 4.633, 2.285], [10.608, 4.111, 8.487], [8.451, 1.3, 7.625], [4.925, 6.487, 11.214]], "O": [[8.309, 6.398, 1.518], [4.085, 9.614, 6.47], [7.591, 10.917, 3.846], [0.742, 3.526, 0.67], [1.11, 4.288, 5.197], [9.507, 5.397, 8.221], [8.37, 6.527, 10.444], [2.554, 0.978, 9.347], [5.218, 3.435, 5.977], [4.708, 0.487, 0.439], [1.255, 10.381, 10.007], [6.485, 2.269, 11.325], [8.483, 0.592, 9.158], [3.002, 4.918, 6.788], [4.693, 3.892, 8.521], [8.433, 5.58, 3.764], [8.342, 8.73, 0.458], [3.583, 6.348, 0.631], [1.259, 7.115, 1.506], [6.761, 1.95, 4.183], [9.856, 0.136, 6.737], [10.804, 5.791, 0.608], [10.868, 4.015, 10.18], [8.307, 9.555, 9.412], [9.909, 9.996, 4.737], [7.001, 0.823, 1.803], [6.629, 4.149, 1.676], [9.926, 2.447, 7.691], [4.859, 6.454, 9.456], [4.679, 1.008, 5.369], [2.256, 8.129, 10.855], [3.614, 9.487, 9.098], [0.133, 0.572, 8.42], [6.071, 9.382, 8.121], [0.881, 6.666, 6.44], [1.385, 5.646, 10.86], [4.311, 3.001, 1.038], [3.208, 2.29, 7.219], [10.893, 9.015, 6.948], [4.125, 1.07, 2.846], [11.099, 1.414, 1.607], [6.22, 7.363, 0.247], [2.295, 2.048, 4.389], [7.003, 11.214, 11.037], [8.217, 8.332, 3.54], [4.665, 0.066, 8.076], [9.576, 10.201, 2.191], [9.645, 10.8, 11.202], [7.806, 7.384, 8.017], [2.194, 1.366, 1.121], [2.315, 11.414, 6.988], [10.902, 8.541, 0.583], [9.15, 1.299, 3.369], [11.317, 2.763, 3.735], [0.423, 1.224, 10.846], [9.402, 3.496, 2.009], [1.373, 8.323, 8.37], [1.592, 9.116, 5.803], [2.846, 11.008, 4.472], [7.039, 1.611, 6.733], [5.517, 4.679, 10.957], [0.537, 4.347, 7.716], [7.035, 4.978, 8.77], [8.317, 9.668, 6.806], [0.351, 1.8, 6.044], [10.459, 7.191, 2.816]], "Si": [[0.894, 2.741, 4.821], [8.369, 10.974, 10.191], [1.101, 0.364, 9.699], [9.805, 10.041, 6.331], [0.118, 4.72, 11.33], [10.219, 2.286, 2.653], [5.957, 2.013, 5.597], [11.013, 1.277, 7.203], [5.521, 5.007, 9.289], [3.24, 0.833, 7.893], [4.016, 3.684, 7.068], [6.313, 0.757, 0.341], [2.712, 10.26, 5.895], [8.239, 6.076, 8.87], [7.789, 7.257, 0.176], [7.609, 8.964, 8.091], [4.627, 10.014, 7.957], [9.681, 9.595, 0.698], [8.867, 6.937, 3.052], [3.459, 0.917, 4.286], [0.768, 8.226, 6.883], [8.798, 9.861, 3.564], [5.763, 3.507, 0.515], [0.729, 1.913, 0.674], [2.134, 6.787, 0.168], [1.368, 5.099, 6.584], [11.245, 7.152, 1.39], [2.124, 9.077, 9.583], [3.779, 1.492, 1.332], [7.593, 0.872, 3.294]]}}, "structure_relaxed_by_dft": {"cubic_cell_side_angstrom": 11.562, "positions_angstrom": {"Al": [[8.139, 4.62, 2.271], [10.584, 4.097, 8.469], [8.439, 1.309, 7.599], [4.913, 6.469, 11.184]], "O": [[8.284, 6.383, 1.52], [4.088, 9.598, 6.463], [7.557, 10.893, 3.844], [0.719, 3.514, 0.69], [1.108, 4.28, 5.192], [9.5, 5.393, 8.192], [8.359, 6.506, 10.418], [2.535, 0.992, 9.328], [5.203, 3.438, 5.957], [4.698, 0.471, 0.419], [1.254, 10.362, 10.02], [6.475, 2.258, 11.278], [8.478, 0.599, 9.128], [2.997, 4.927, 6.78], [4.68, 3.871, 8.506], [8.431, 5.546, 3.76], [8.339, 8.711, 0.451], [3.58, 6.296, 0.634], [1.266, 7.083, 1.523], [6.727, 1.957, 4.154], [9.823, 0.147, 6.718], [10.769, 5.781, 0.623], [10.82, 4.004, 10.167], [8.334, 9.534, 9.376], [9.892, 9.986, 4.723], [6.994, 0.819, 1.783], [6.615, 4.134, 1.671], [9.908, 2.451, 7.679], [4.842, 6.441, 9.429], [4.664, 1.004, 5.359], [2.266, 8.097, 10.843], [3.607, 9.485, 9.094], [0.125, 0.545, 8.397], [6.066, 9.382, 8.138], [0.853, 6.649, 6.45], [1.369, 5.625, 10.844], [4.3, 2.986, 1.012], [3.181, 2.298, 7.192], [10.862, 9.007, 6.944], [4.123, 1.065, 2.828], [11.075, 1.385, 1.621], [6.205, 7.356, 0.23], [2.292, 2.044, 4.366], [7.001, 11.174, 11.0], [8.194, 8.313, 3.544], [4.657, 0.087, 8.061], [9.545, 10.189, 2.185], [9.648, 10.788, 11.173], [7.785, 7.371, 7.991], [2.185, 1.356, 1.108], [2.308, 11.388, 6.971], [10.899, 8.529, 0.586], [9.121, 1.299, 3.38], [11.284, 2.766, 3.729], [0.4, 1.233, 10.818], [9.383, 3.479, 1.984], [1.365, 8.317, 8.367], [1.587, 9.089, 5.797], [2.838, 10.977, 4.453], [7.029, 1.613, 6.706], [5.523, 4.673, 10.927], [0.548, 4.315, 7.714], [7.023, 4.964, 8.737], [8.285, 9.656, 6.775], [0.357, 1.788, 6.029], [10.434, 7.192, 2.82]], "Si": [[0.893, 2.735, 4.807], [8.373, 10.954, 10.159], [1.088, 0.363, 9.685], [9.777, 10.03, 6.316], [0.1, 4.704, 11.318], [10.192, 2.273, 2.651], [5.939, 2.014, 5.578], [10.992, 1.277, 7.189], [5.511, 4.994, 9.26], [3.224, 0.844, 7.875], [4.002, 3.685, 7.049], [6.304, 0.744, 0.322], [2.711, 10.231, 5.878], [8.226, 6.064, 8.841], [7.775, 7.242, 0.173], [7.598, 8.952, 8.071], [4.622, 10.007, 7.951], [9.674, 9.583, 0.695], [8.847, 6.917, 3.06], [3.452, 0.91, 4.266], [0.758, 8.212, 6.883], [8.77, 9.846, 3.558], [5.757, 3.494, 0.503], [0.716, 1.899, 0.68], [2.135, 6.755, 0.18], [1.363, 5.089, 6.581], [11.227, 7.141, 1.4], [2.124, 9.06, 9.583], [3.77, 1.476, 1.314], [7.565, 0.871, 3.283]]}}, "run_times": ["melt and quench on the learned potential PET-MAD-S 1.6 (with VASP's single points, to correct its pressure), 6 runs (100 atoms): 4,462 to 6,325 s each on 4 vCPUs (AMD EPYC).", "r²SCAN+rVV10 relaxation in VASP, 6 runs (100 atoms): 237 to 662 s each on 16 vCPUs (AMD EPYC, Intel Xeon).", "r²SCAN response to a field in VASP, 4 runs (100 atoms): 795 to 1,413 s each on 16 vCPUs (AMD EPYC).", "r²SCAN+rVV10 force constants in VASP, 4 runs (100 atoms): 339 to 632 s each on 16 vCPUs (AMD EPYC, Intel Xeon).", "r²SCAN+rVV10 elastic constants in VASP, 6 runs (100 atoms): 612 to 1,342 s each on 16 vCPUs (AMD EPYC, Intel Xeon).", "HSE06 levels in VASP, 4 runs (100 atoms): 115 to 223 s each on 16 vCPUs (AMD EPYC).", "r²SCAN optical spectrum in VASP, 4 runs (100 atoms): 411 to 675 s each on 16 vCPUs (AMD EPYC).", "r²SCAN response to a field in VASP (again, by damped steps, as the Born charges had missed their sum rule), 3 runs (100 atoms): 1,485 to 2,352 s each on 16 vCPUs (AMD EPYC)."]}